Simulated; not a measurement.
{"formula": "Bi2Te3", "space_group": "C2/m", "property": "spin–orbit splittings at the band edges", "method": {"name": "r²SCAN with spin–orbit coupling", "program": "dft", "known_error": "In our tests on 11 semiconductors with no atom heavier than tellurium, r²SCAN's split-off energies were typically 5% under the measured ones (in Carrier and Wei, arXiv:cond-mat/0403409), while its gaps are usually too narrow, and its spin splittings have had only one test against measurement (Sakano et al., arXiv:1205.3005)."}, "notes": ["The bands, and so the gap, were made self-consistent with spin–orbit coupling, with no atom moved.", "The crystal has an inversion, which with time reversal keeps every level twofold, so no band's spins are split.", "Coordinates of k are in the reciprocal axes of the conventional cell.", "The remaining notes are on the crystal's structure and ground state.", "A crystal with this formula and space group has been made, but this one began from another, predicted structure, and needn't have the same arrangement of atoms.", "The ground state's two gaps alone don't show whether spin–orbit coupling has inverted the bands.", "Without spin–orbit coupling, the gap in r²SCAN+rVV10 of a compound of Pb, Bi or Po can be far wider than the real one, as it is in PbTe and Bi₂Te₃.", "With spin–orbit coupling a gap in r²SCAN+rVV10 is usually too narrow, unless the bands are inverted, so it needn't be nearer the real one than the gap without."], "caution": "Some of these results are doubtful; see the notes after them.", "values": {"r²SCAN_gap_without_the_coupling_eV": 0.73, "r²SCAN_gap_with_the_coupling_eV": 0.21, "valence_top_at": "near k = (0.33, 0, −0.42)", "conduction_bottom_at": "near k = (0.49, 0, −0.42)", "valence_spin_splitting_meV": 0, "valence_spin_splitting_coefficient_α_eV_Å": 0, "conduction_spin_splitting_meV": 0, "conduction_spin_splitting_coefficient_α_eV_Å": 0}, "measured": ["Measured on Bi2Te3 (rhombohedral tetradymite, R-3m): band gap 0.17 eV.", "Measured on Bi2Te3 (Sb2Te3 type): band gap 0.13 eV (single crystal, 290 K, indirect, nearly intrinsic crystal, optical transmission)."], "structure": {"cell": {"a": 15.362, "b": 4.373, "c": 10.594, "beta": 95.57}, "sites": [["Bi", "4i", 0.1173, 0, 0.4621], ["Bi", "4i", 0.3076, 0, 0.8647], ["Te", "4i", 0.1213, 0, 0.9554], ["Te", "4i", 0.2795, 0, 0.3391], ["Te", "4i", 0.4715, 0, 0.7029]], "relaxed_in": "r²SCAN+rVV10", "starting_structure": "a calculated one from the Open Quantum Materials Database"}, "ground_state": {"method": "r²SCAN+rVV10", "program": "dft", "energy_above_hull_meV_per_atom": 24, "magnetic_order": "none"}, "notes_on_the_results": {"notes": ["In so narrow a gap the coupling may have inverted the bands, which this calculation doesn't check.", "Without the coupling, neither edge is a threefold level that lies clear of the other bands, so no split-off energy is given.", "The remaining notes are on the crystal's structure and ground state.", "The crystal lies 24 meV per atom above another structure of this formula, a measured one (COD 9012064) in space group R-3m."]}, "run_times": {"this_property": ["r²SCAN single point, 2 runs (10 atoms): 8 s (36 k-points) and 15 s (120 k-points) on 4 vCPUs (AMD EPYC).", "r²SCAN single point with band energies, 3 runs (10 atoms, 81 k-points): from 12 s (bands at 133 k-points) to 13 s (bands at 78 k-points) on 16 vCPUs (AMD EPYC), summing to 38 s.", "r²SCAN single point with band energies (10 atoms, 81 k-points, bands at 27 k-points): 19 s on 4 vCPUs (AMD EPYC).", "r²SCAN+SOC single point with band energies (10 atoms, 48 k-points, with a search for the band edges over many further k-points): 25 s on 16 vCPUs (AMD EPYC).", "Together these used 20 vCPU-minutes."]}}